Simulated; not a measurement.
{"formula": "SrGeTeO6", "space_group": "P312", "property": "vacancy", "of": {"defect": "Te vacancy", "charge": 0}, "method": {"name": "r²SCAN supercell, relaxed in a fixed cell", "program": "dft", "known_error": "In 25 pure metals the vacancy's energy was 0.3 eV from the measured one on average and up to 1.1 eV off, and five vacancies other than O's in compounds with a gap were 0.2 to 1.1 eV too low; no alloy or metallic compound was checked, and of magnetic compounds only two oxides, whose O vacancies were 0.3 and 0.9 eV too high."}, "notes": ["Those differ slightly, which adds to the error of any difference between the runs, and can by itself fail a check.", "It is in a supercell of 72 atoms that repeats every 10.2 Å.", "In the compound the chemical potential of Te is at most its element's, and wherever it is lower, the vacancy costs less by as much.", "Only the neutral defect was calculated, though in a crystal with a gap a charged one may cost less.", "The values leave out spin–orbit coupling.", "The remaining notes are on the crystal's structure and ground state.", "The gap in r²SCAN is typically 20 to 30% too narrow, by our tests."], "structure": {"cell": {"a": 5.079, "c": 5.442}, "sites": [["Sr", "1a", 0, 0, 0], ["Ge", "1d", "1/3", "2/3", 0.5], ["Te", "1f", "2/3", "1/3", 0.5], ["O", "6l", 0.004, 0.3823, 0.6977]], "relaxed_in": "r²SCAN", "starting_structure": "a measured one from the Crystallography Open Database"}, "values": {"formation_energy_with_its_atom_put_in_its_element_eV": 10.76, "the_same_with_no_atom_moved_eV": 13.84, "element_as": "trigonal Te (space group P3_121)", "change_of_net_moment_muB": 0.0}, "ground_state": {"method": "r²SCAN", "program": "dft", "energy_above_hull_meV_per_atom": 0, "magnetic_order": "none"}, "notes_on_the_results": {"notes": ["Relaxing moves the nearest atoms: 6 O by between 0.55 Å inwards and 0.28 Å outwards. That counts only the distance from the site, and the whole move is up to 1.57 Å. The distances that shorten by 0.4 Å or more, to under 3.6 Å, are 1 O–O from 2.78 to 1.27 Å, 1 O–O from 2.78 to 1.45 Å, 1 Ge–Sr from 4.00 to 3.57 Å, 1 O–Sr from 3.55 to 3.05 Å, 1 O–Sr from 4.75 to 3.35 Å, 1 Ge–O from 3.69 to 2.85 Å and 6 more, which may include new bonds.", "Some of its spins oppose each other, with up to 0.7 μB on one atom. The crystal's gap in r²SCAN is 4.00 eV, and the vacancy leaves 9.0 electrons in it, about 0.9 eV above the valence band (from 0.4 to 1.3 eV in this cell), and 2.0 empty states in it, about 2.3 eV above the valence band. Further filled levels lie up to about 0.2 eV above the valence band.", "A learned potential (PET-OMat) gave DFT its first guess. It also pushed the atoms around this vacancy to look for other minima, and the lowest that it reached in that way led DFT to the form that counts. Such a search can miss a still lower one. Seven further starting structures for DFT had a new bond or two between the vacancy's anions, or one anion moved into the empty site. Those gave no clearly lower form. Also relaxed: the same site from a starting structure with an anion in the empty site, 0.04 eV higher (its largest move is O's 2.49 Å, its shortest new contact is O–O at 1.26 Å and its highest filled level lies about 1.0 eV above the valence band); the same site from a starting structure with bonded anions, 0.07 eV higher (its largest move is O's 1.57 Å, its shortest new contact is O–O at 1.37 Å and its highest filled level lies about 1.3 eV above the valence band); the same site from a starting structure with bonded anions, 0.41 eV higher (its largest move is O's 1.47 Å, its shortest new contact is O–O at 1.30 Å and its highest filled level lies about 1.2 eV above the valence band); the same site from a starting structure with bonded anions, 0.61 eV higher; the same site from a starting structure with bonded anions, 0.93 eV higher; the same site from a starting structure with bonded anions, 1.77 eV higher; the same site from a starting structure with bonded anions, 1.94 eV higher; the same site from the undistorted crystal, 2.20 eV higher."]}, "run_times": {"this_property": ["The learned potential PET-OMat, relaxations of a supercell with a vacancy (71 atoms, 1 defect position): 68 s on 16 vCPUs (AMD EPYC).", "r²SCAN relaxation in a fixed cell, 15 runs (2×2×2 k-mesh): from 29 s (71 atoms, 10 steps) to 2.6 min (71 atoms, spin-polarised, 14 steps) on 16 vCPUs (AMD EPYC), summing to 20 min.", "r²SCAN single point, 24 runs (71 atoms): from 20 s (2×2×2 k-mesh, spin-polarised) to 1.9 min (3×3×3 k-mesh, spin-polarised) on 16 vCPUs, summing to 18 min.", "r²SCAN single point (9 atoms, 6×6×6 k-mesh): 10 s on 4 vCPUs (Intel Xeon Platinum 8488C).", "r²SCAN single point, 2 runs (71 atoms, 2×2×2 k-mesh, spin-polarised): 20 min each on 16 vCPUs (AMD EPYC).", "Together these used 21 vCPU-hours.", "Its runs, timed or not, include those on the perfect crystal, but not any shared ones behind its element's energy."]}}